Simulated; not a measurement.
{"formula": "NaTl2CuTe2", "space_group": "Ibam", "property": "Bader charges", "method": {"name": "r²SCAN+rVV10, with Bader's analysis of the density", "program": "our DFT code", "known_error": "In our tests on over 100 crystals, our DFT code's and VASP's mean charges of an element differed by 0.01 e in the median, and by about 0.3 e at most, in perchlorates, where our DFT code's match a calculation with all the electrons."}, "notes": ["A Bader charge is not an oxidation state: in a salt it's usually smaller, and in an alloy it also counts how the atoms share the space.", "Our own script averages the atoms' charges, and gives any maximum of the density on a bond between two like atoms of a non-metal or metalloid to those atoms.", "The values leave out spin–orbit coupling.", "The remaining notes are on the crystal's structure and ground state.", "r²SCAN+rVV10 puts Cu's and Ag's filled d levels too high, so such a compound's gap is typically 0.6 to 1.1 eV too narrow, and can close.", "With spin–orbit coupling a gap in r²SCAN+rVV10 is usually too narrow, so it needn't be nearer the real one than the gap without."], "values": {"mean_charges_e": {"Na": 0.82, "Tl": 0.37, "Cu": 0.21, "Te": -0.89}, "mean_basin_volumes_Å3": {"Na": 9.4, "Tl": 33.6, "Cu": 15.3, "Te": 40.2}}, "structure": {"cell": {"a": 6.968, "b": 14.555, "c": 6.796}, "sites": [["Na", "4a", 0, 0, 0.25], ["Tl", "8j", 0.2466, 0.3348, 0], ["Cu", "4b", 0.5, 0, 0.25], ["Te", "8j", 0.2077, 0.6043, 0]], "relaxed_in": "r²SCAN+rVV10", "starting_structure": "a calculated one from the Alexandria database"}, "ground_state": {"method": "r²SCAN+rVV10", "program": "our DFT code", "energy_above_hull_meV_per_atom": 72, "magnetic_order": "none"}, "run_times": {"this_property": ["Our DFT code, r²SCAN+rVV10 single point with Bader charges (12 atoms, 128 k-points): 74 s on 4 vCPUs (Intel Xeon)."]}}